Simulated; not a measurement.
{"formula": "Sr4V2O9", "space_group": "P-3c1", "property": "vacancy", "of": {"defect": "Sr vacancy", "charge": 0}, "method": {"name": "r²SCAN supercell, relaxed in a fixed cell", "program": "dft", "known_error": "In 25 pure metals the vacancy's energy was 0.3 eV from the measured one on average and up to 1.1 eV off, and five vacancies other than O's in compounds with a gap were 0.2 to 1.1 eV too low; no alloy or metallic compound was checked, and of magnetic compounds only two oxides, whose O vacancies were 0.3 and 0.9 eV too high."}, "notes": ["Only the neutral defect was calculated, though in a crystal with a gap a charged one may cost less.", "An element's sites are numbered in the order in which the structure lists them.", "The remaining notes are on the crystal's structure and ground state.", "In our tests on thirteen oxides of pentavalent V, the gap in r²SCAN was from 13% narrower than the measured one to 30% wider, and more often wider."], "structure": {"cell": {"a": 5.773, "c": 14.731}, "sites": [["Sr", "4d", "1/3", "2/3", 0.035], ["Sr", "4d", "1/3", "2/3", 0.2995], ["V", "4c", 0, 0, 0.1499], ["O", "6f", 0.243, 0, 0.25], ["O", "12g", 0.0472, 0.2957, 0.9062]], "relaxed_in": "r²SCAN", "starting_structure": "a guess, made by putting other elements into a known structure and scaling its cell"}, "values": {"formation_energy_with_its_atom_put_in_its_element_eV": null, "element_as": null, "change_of_net_moment_muB": null}, "ground_state": {"method": "r²SCAN", "program": "dft", "energy_above_hull_meV_per_atom": 233, "magnetic_order": "none"}, "notes_on_the_results": {"notes": ["Its energy isn't settled. Of the 51 atoms over 5.1 Å away, it moves 36 by more than the 0.5 Å that is allowed. The largest such move is O's 1.75 Å, so the supercell may be too small for it, or the crystal unstable. The crystal itself has a lower form, into which the defect lets it relax. With the atom put back, the supercell of 90 atoms relaxes to 98 meV per atom under the crystal, or 8.82 eV in all. There O has moved furthest, by 1.70 Å, and to within 0.1 Å the space group is P1. In a supercell of 90 atoms that repeats every 10.0 Å, the calculation gave 6.17 eV for the vacancy on Sr1, against fcc Sr (space group Fm-3m, ferromagnetic in r²SCAN, unlike the real metal; the moments lower that metal by about 8 meV per Sr atom). The vacancy is set against the supercell relaxed without it, which lies 8.82 eV under the undistorted crystal. A lone vacancy's energy in this crystal may be very different, so nothing here counts as a value. A learned potential (PET-OMat) gave DFT its first guess. Three further starting structures for DFT, on one of the sites, had a new bond between two of the vacancy's anions. Those gave no clearly lower form."]}, "run_times": {"this_property": ["The learned potential PET-OMat, relaxations of a supercell with a vacancy (89 atoms, 2 defect positions): 2.2 min on 16 vCPUs (Intel Xeon).", "r²SCAN relaxation in a fixed cell, 7 runs (2×2×2 k-mesh): from 51 s (89 atoms, 14 steps) to 4.3 min (89 atoms, 27 steps) on 16 vCPUs (AMD EPYC), summing to 17 min.", "r²SCAN single point, 14 runs: from 17 s (89 atoms, 2×2×2 k-mesh) to 67 s (90 atoms, 18 k-points) on 16 vCPUs (AMD EPYC), summing to 12 min.", "r²SCAN single point, 2 runs (30 atoms): 14 s (24 k-points) and 18 s (54 k-points) on 4 vCPUs (AMD EPYC).", "Together these used 8.2 vCPU-hours.", "Its runs, timed or not, include those on the perfect crystal, but not any shared ones behind its element's energy."]}}